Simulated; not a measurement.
{"formula": "PtN2", "space_group": "Pa-3", "property": "point defect", "of": {"defect": "S on N's site"}, "method": {"name": "r²SCAN supercell at one k-point, searched from several starting structures in PBEsol, relaxed in VASP, given its energies by single points in our DFT code, corrected for its size, and set against HSE06's band edges", "program": "VASP 6.6.1 for the supercells' structures, with our DFT code for their energies, our DFT code for the band edges and the permittivity, and pydefect 0.10.1 for the correction", "known_error": "Twenty donors' levels were 0.15 eV from measured ones on average, but the seven deeper than 0.1 eV were 0.4 off and the worst 1.4; formation energies were 0.5 eV off for Schottky and Frenkel pairs, nearly all in halides, and a like calculation of neutral oxygen vacancies was 0.8 eV off. All those tests but the oxygen vacancies' had VASP's energies for the supercells, and not our DFT code's. The cells weren't relaxed again in our DFT code, which would usually change the energies only slightly."}, "notes": ["Charges from +1 to −1 were calculated, in a supercell of 96 atoms whose images lie 9.6 Å apart. There, at one mean-value k-point, away from Γ, VASP relaxed nine defect structures with PBEsol, and then, with r²SCAN, the best at each charge that the defect held. A relaxation stops, often at its first step in the second functional, once it is predicted to gain under 4 meV more in the first or 8 meV in the second, and that gain is counted. One that runs out of steps may have up to 50 meV left. The size correction (after Kumagai and Oba) uses a static permittivity of 19.2.", "The remaining notes are on the crystal's structure and ground state.", "The gap in r²SCAN is typically 20 to 30% too narrow, by our tests."], "caution": "Some of these results are doubtful; see the notes after them.", "structure": {"cell": {"a": 4.82}, "sites": [["Pt", "4a", 0, 0, 0], ["N", "8c", 0.4151, 0.4151, 0.4151]], "relaxed_in": "r²SCAN", "starting_structure": "a calculated one from the Open Quantum Materials Database"}, "values": {"host_band_gap_eV": 2.45, "stable_charges": [1, 0], "further_charges_may_be_stable": true, "transition_levels": [{"charges": "+1/0", "above_valence_band_eV": 2.33, "below_conduction_band_eV": 0.11, "kind": "probably a shallow donor"}], "formation_energy_with_fermi_level_at_valence_band_top_eV": {"+1": 0.85, "0": 3.18}, "formation_energy_with_fermi_level_in_mid_gap_eV": 2.07, "growth_for_these_energies": {"chemical_potentials_from_elements_at_0_K_eV": {"S": -1.09, "N": 0.0}, "in_equilibrium_with": ["the phases into which the crystal would decompose, in its place", "elemental Pt", "solid PtS from the Materials Project"]}, "unpaired_electrons": {"+1": 0, "0": 1}}, "ground_state": {"method": "r²SCAN", "program": "our DFT code", "energy_above_hull_meV_per_atom": 359, "magnetic_order": "none"}, "notes_on_the_results": {"notes": ["Aligned by the mean electrostatic potential, HSE06's valence-band top lies 0.46 eV below r²SCAN's, and its conduction-band bottom 0.37 eV above r²SCAN's, whose gap is 1.62 eV with the supercell's settings. These values leave out spin–orbit coupling, which narrows the ground state's gap by 0.02 eV. Unless it is said below, a deep level stays put while those edges move, so its depth changes by that edge's shift.", "The formation energies and levels are from single points in our DFT code with r²SCAN, at the same k-point, on the structures that VASP relaxed: the perfect cell's and the defect's at charges of +1 and 0. The elements' energies are our DFT code's too, as the chemical potentials are. The structures, the spins and the orbitals that decide which states count are VASP's. So are r²SCAN's own gap and band edges above.", "At a charge of 0 the electron has a wide orbital made of the band's own states, so that electron's energy is counted from the conduction-band bottom, and moves with it from r²SCAN to HSE06.", "At a charge of +1, it has 1 N at 1.62 Å, where N had 1 N at 1.42 Å. At a charge of 0, with one unpaired electron, it has 1 N at 1.62 Å, where N had 1 N at 1.42 Å.", "By these energies the crystal can't form from N₂ at 1000 K and 1 bar (−1.03 eV for N), so, of the growths that its competing phases allow, the one that needs the least of that gas is taken, whether or not it is the best. These energies put the crystal 349 meV per atom above its competing phases of other formulas, so it is taken as level with them, which narrows the chemical potentials' range or fixes them.", "This method has missed carriers that trap themselves on low-spin Co in its oxides, so it may miss one on Pt here, and a level near a band edge may in truth be deeper. At a charge of −1 the extra electrons spread widely from each of the search's usual starting structures that settled in PBEsol, whose conduction band lies too low. So three distorted starting structures were relaxed again at a k-point where that band lies 0.37 eV higher. None gave a settled structure with those electrons localised in the gap. A DX centre isn't ruled out.", "No growth is in equilibrium with so unstable a crystal. Its own atoms' chemical potentials are on average 0.35 eV higher than those that are used, and one element's may be many times that, which would shift the formation energies, but not the levels. The supercell's shape and volume were held, and the strain around this S reaches its images, so the formation energies may be too high or too low.", "The level (+1/0) is probably shallow, since nearly all of its depth is the correction for the cell's size. Only the nearest neighbours are listed, so longer bonds may be left out. In such a compound of Pt, HSE06's gap may be too wide as well as too narrow, and the levels' depths err with it. The edges' error also passes into the formation energies of charged states, and of those with a shallow or localised carrier.", "The remaining notes are on the crystal's structure and ground state.", "Learned potentials relaxed some other structures of this formula and put them higher, and DFT didn't calculate them, so one may still be lower."]}, "run_times": {"this_property": ["Our DFT code, r²SCAN single point, 4 runs: from 3 s (12 atoms, 5×5×5 k-mesh) to 59 s (96 atoms, 1 k-point, spin-polarised) on 4 vCPUs, summing to 2.2 min.", "Our DFT code, HSE06 single point with band energies (12 atoms, 5×5×5 k-mesh, bands at 2 k-points): 32 s on 16 vCPUs (AMD EPYC).", "Our DFT code, r²SCAN single point with band energies (12 atoms, 250 k-points, bands at 4 k-points): 4 s on 4 vCPUs (AMD EPYC 9R45).", "Our DFT code, r²SCAN DFPT Γ-point phonons, permittivity and Born charges with their ground state (12 atoms, 128 k-points, 432-point k-mesh for the density and further k-points of its own for the field's response): 42 s on 4 vCPUs (AMD EPYC 9R45).", "pydefect, finite-size charge corrections, 8 runs: 3 s each on 4 vCPUs (AMD EPYC), summing to 24 s.", "Its runs, timed or not, include those on the perfect crystal, and any on an element, but not those behind its hull of competing phases."]}}